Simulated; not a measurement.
{"formula": "Tm(SeO3)Cl", "space_group": "Pnma", "property": "refractive index and optical absorption", "method": {"name": "r²SCAN by independent particles, moved to HSE06's gap, without excitons, local fields, phonons or spin–orbit coupling", "program": "our DFT code"}, "notes": ["The 4f electrons of Tm are held in the core, so every transition from or to them is missing, and the real crystal can absorb light below these onsets.", "The onsets share the error of HSE06's gap. In our tests on 19 crystals other than halides to which it gave over 6 eV, HSE06 missed the measured gap, mostly an edge of absorption, by 0.65 eV on average, and was usually too narrow.", "Coordinates of k are in the reciprocal axes of the conventional cell.", "The remaining notes are on the crystal's structure and ground state.", "Tm is calculated as trivalent, with its 4f electrons held in the core, so their moment and levels are left out. Its PAW file is pslibrary's, regenerated with an added f projector that was set by agreement with VASP.", "Tm's empty 4f level may really lie below the conduction band, and narrow the gap.", "The gap in r²SCAN is usually too narrow, unless a real 4f level lies inside it."], "structure": {"cell": {"a": 7.228, "b": 6.831, "c": 8.676}, "sites": [["Tm", "4c", 0.1002, 0.25, 0.0386], ["Se", "4c", 0.2103, 0.25, 0.6335], ["Cl", "4c", 0.4317, 0.25, 0.1861], ["O", "4c", 0.2496, 0.25, 0.8234], ["O", "8d", 0.1391, 0.5715, 0.0694]], "relaxed_in": "r²SCAN", "starting_structure": "a calculated one from the Materials Project"}, "values": {"refractive_index_at_long_wavelengths": 1.79, "electronic_permittivity": 3.22, "refractive_index_at_589_nm": 1.82, "refractive_index_at_589_nm_by_polarisation": {"along a": 1.77, "along b": 1.82, "along c": 1.87}, "birefringence_at_long_wavelengths": 0.092, "birefringence_at_589_nm": 0.1, "abbe_number": 42, "onset_of_direct_absorption_at_1_per_μm_eV": 6.09, "onset_above_band_gap_eV": 0.08, "onset_of_direct_absorption_at_10_per_μm_eV": 6.13, "direct_absorption_at_589_nm_per_μm": 0, "efficiency_of_an_ideal_solar_cell_0.5_μm_thick_by_direct_absorption_percent": 0.0}, "ground_state": {"method": "r²SCAN", "program": "our DFT code", "energy_above_hull_meV_per_atom": 0, "magnetic_order_without_4f_moments": "none"}, "notes_on_the_results": {"notes": ["Every transition is moved up by 1.04 eV, which makes the least direct gap 6.09 eV, as in HSE06. The band gap in HSE06 is 6.01 eV, and without phonons nothing is absorbed between the two.", "The transition across r²SCAN's least direct gap, at a point near k = (0.41, 0.3, 0.04), is weak: its Kane energy 2|p|²/m is 0.61 eV, as a mean over polarisations (0.07 along a, 1.7 along b and 0.02 along c). That is summed over the 2 transitions within about 0.03 eV of the lowest. The first transition at that point whose mean Kane energy is 1 eV or more lies 1.15 eV higher. But absorption is strong just above that gap, so the transition across the least direct gap doesn't describe the edge.", "Some polarisation reaches 1 per μm at 6.09 eV, and at 6.22 eV all of them do, a spread of 0.13 eV. By axis, it is first reached at 6.12 eV along a, 6.09 eV along b and 6.22 eV along c.", "Up to 13 eV, the mean ε₂, smoothed, has 5 peaks, of which the lowest in energy and the most prominent are 3.6 at 7.3 eV, 3.3 at 8.0 eV, 4.6 at 9.1 eV and 4.2 at 12.4 eV."], "on_the_method": {"known_error": "We have no test with 4f electrons held in the core, and in our tests on 54 other crystals with direct gaps over 1.2 eV, it missed the refractive index measured below the gap by 3% on average."}}, "run_times": {"this_property": ["Our DFT code, HSE06 single point with band energies (24 atoms, 3×3×3 k-mesh, bands at 9 k-points): 5.6 min on 16 vCPUs (AMD EPYC).", "Our DFT code, r²SCAN single point with independent-particle optics, 2 runs (24 atoms, 48 k-points): 43 s (1 k-point for the optics, 71 empty bands) and 12 min (105 empty bands) on 4 vCPUs (AMD EPYC).", "Together these used 2.4 vCPU-hours."]}}